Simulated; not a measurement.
{"step": "CH3CCHC(CH3)O* → CH3CCHCCH3* + O*", "face": "Ni₂Al₃(10-11)", "about": "Part of a network of reactions for the thermal atomic layer deposition of Ni2Al3 on itself. The slab was cut from the crystal at rev-vdW-DF2's lattice (a = 4.023, c = 4.895 Å), and is 8.5 Å thick, with its lowest 56% of atoms held and Al outermost. In rev-vdW-DF2 it had the lowest surface energy of 27 endings of 9 low-index faces that aren't polar, each in its smallest cell, at chemical potentials midway between those of the film's equilibria with its two neighbouring solids. In rev-vdW-DF2's tests of this slab with Cl, CO and an adatom, a finer k-mesh than the energies' moved an energy of adsorption by up to 0.01 eV (0.9%), a wider cell (where the site was the same) by 0.01 eV (0.9%), and more held layers by 0.04 eV (2.9%), where the percentages are of those energies' mean size.", "method": "Plane-wave PAW DFT in our DFT code. rev-vdW-DF2 made the structures and vibrations, from starts that learned potentials proposed, and r²SCAN+rVV10, optB88-vdW and RPBE are single points on those structures. optB88-vdW is close kin to rev-vdW-DF2, so their agreement shows little, and RPBE has no dispersion, so it binds large fragments too weakly. A star marks what is adsorbed. Each fragment is alone in its cell on a clean face, where a film that grows is crowded and rough. Energies are electronic, with no zero-point energy unless they say so. The slab is Al60Ni30, with its lowest 50 atoms held, in a cell of 1.21 nm² by 25 Å, with a dipole correction. Its k-mesh is 2×2 shifted for structures and 3×3 for energies, which are extrapolated from a Gaussian smearing of 0.2 eV. Each energy had a search for lower electronic states. rev-vdW-DF2's also tested for a magnet, and the other methods have spin only where it found one. Wavenumbers are with the slab held still, so by the reduced mass the stretch of a bond to one of its atoms is too low, by up to about half where that atom is much the lighter. Reactants and products are each at their lowest found, and apart, from runs that aren't among those timed here. Atoms count as bonded within 1.22 times the sum of their covalent radii plus 0.1 Å, and hollows of different stacking aren't told apart.", "search": "The learned potential PET-MAD began 18 scans and 40 guesses with the bonds half made, and refined the lowest, which it also tried at 24 other places. Another learned potential climbed from 32 copies of the lowest tops. DFT tried 2 of the lowest paths, and a lower one may exist. Moves between sites and conformers are taken to be faster than the step. One calculator jumped between all these structures, which is the likely cause of any warning on its trajectory's energy.", "known_errors": ["Against 15 barriers of small molecules on Ru, Rh, Ir and NiAl, derived from measurements (three are those of functionals that match molecular beams, one of them RPBE), the mean absolute error was 0.41 eV (46% of the mean size) in rev-vdW-DF2, 0.50 (55%) in r²SCAN+rVV10, 0.35 (39%) in optB88-vdW and 0.16 (18%) in RPBE. On average rev-vdW-DF2 put the 7 from the gas 0.56 eV (77%) too low, the 5 splittings on the surface 0.29 eV (31%) too low and the 3 recombinations 0.28 eV (22%) too high. In rev-vdW-DF2, 29 differences between them of over 0.2 eV (0.87 on average) were 58% off, and 86% had the right sign. So rev-vdW-DF2 missed our pass mark (0.2 eV and 25%, with differences under 50% off and 85% right in sign). RPBE met it. Trends between faces are barely tested. No measured case had a halogen, a precursor or a large ligand, or was on Mo or a silicide.", "A random 162 steps were searched again on PET-MAD alone, about three times as hard and from another seed. In rev-vdW-DF2 its top was over 0.1 eV lower (about 14% of a typical barrier) in 24, and that much higher in 11. Only 10 of the lower ones were converged saddles that lead to the products, and those were at most 0.5 eV lower.", "As a test of the program alone, VASP made r²SCAN+rVV10 single points on the same structures for 1099 steps of smaller fragments without spin. Its barriers differed from our DFT code's by a mean 0.004 eV (0.6% of their mean size), and by at most 0.03."], "outcome": "The top is a saddle that was converged on DFT's forces, with a negative curvature along its mode. DFT relaxations from its two sides gave the structures before and after it. Those could stop at 0.05 eV/Å, so either may be a shelf and no true minimum.", "top_above_the_reactants_eV": {"rev-vdW-DF2": 0.37, "r²SCAN+rVV10": 0.39, "optB88-vdW": 0.24, "RPBE": 0.42, "range": "0.18 eV, 51% of their mean size (0.15 eV without RPBE)"}, "reaction_energy_eV": {"rev-vdW-DF2": -1.53, "r²SCAN+rVV10": -1.59, "optB88-vdW": -1.63, "RPBE": -1.37, "range": "0.26 eV, 17% of their mean size (0.10 eV without RPBE)", "signs": "agree"}, "rates": {"about": "By transition-state theory, at kT/h over the highest in free energy of the top and the two sides, with no tunnelling, diffusion or count of equivalent paths. Where two fragments meet, a constant is per site, and is to be multiplied by both coverages. The adsorbate's atoms vibrate harmonically on a rigid slab, with imaginary modes and those under 50 cm⁻¹ raised to that, which understates the entropy of what is loosely bound.", "°C": [200, 300, 400], "forward": {"rev-vdW-DF2_zero_point_change_to_the_top_eV": -0.06, "rev-vdW-DF2_prefactor_over_the_top_at_300_°C_per_s": "7.8e+12", "log10_rate_constant_per_s": {"rev-vdW-DF2": [9.6, 10.2, 10.7], "r²SCAN+rVV10": [9.3, 10.0, 10.5], "optB88-vdW": [11.0, 11.4, 11.6], "RPBE": [9.0, 9.7, 10.2], "range": [2.0, 1.7, 1.4], "range_without_RPBE": [1.7, 1.4, 1.1]}}, "backward": {"rev-vdW-DF2_zero_point_change_to_the_top_eV": 0.0, "rev-vdW-DF2_prefactor_over_the_top_at_300_°C_per_s": "7.2e+12", "log10_rate_constant_per_s": {"rev-vdW-DF2": [-7.3, -3.8, -1.3], "r²SCAN+rVV10": [-8.2, -4.5, -1.9], "optB88-vdW": [-7.0, -3.5, -1.1], "RPBE": [-6.2, -2.9, -0.5], "range": [2.0, 1.6, 1.4], "range_without_RPBE": [1.2, 1.0, 0.8]}}}, "in_rev-vdW-DF2": {"apart": {"CH3CCHC(CH3)O*": "C to 2 Al; C to 1 Al; O to 1 Al", "CH3CCHCCH3*": "C to 2 Al (×2)", "O*": "O to 3 Al"}, "along_the_path": {"before": {"eV_against_the_top_on_the_structures_mesh": -0.16, "parting_C8–O13_Å": 1.57, "bonded": "C to 1 Al (×2); O to 2 Al"}, "top": {"eV_against_the_top_on_the_structures_mesh": 0.0, "parting_C8–O13_Å": 2.02, "bonded": "C to 1 Al (×2); O to 2 Al"}, "after": {"eV_against_the_top_on_the_structures_mesh": -1.51, "parting_C8–O13_Å": 3.27, "bonded": "C to 2 Al (×2); O to 3 Al"}}, "at_the_top": {"bonds_to_the_slab_Å": {"C5–Al(s)": [1.99], "C8–Al(s)": [2.06], "O13–Al(s)": [1.77, 1.83]}, "own_bonds_Å": {"C1–C5": 1.5, "C5–C6": 1.37, "C6–C8": 1.44, "C8–C9": 1.5}, "bader_charge_e": -2.62, "bader_charges_e": {"C1": 0.01, "C5": -0.63, "C6": -0.03, "C8": -0.45, "C9": 0.02, "O13": -1.51}, "work_function_eV": {"clean": 3.87, "with_it": 3.67}, "largest_move_of_a_slab_atom_Å": 0.56, "wavenumbers_cm-1": "220i 73 119 140 166 178 210 222 244 280 363 371 478 517 548 577 832 925 927 980 993 1056 1121 1213 1296 1330 1341 1404 1410 1413 1417 1496 2892 2894 2910 2934 2949 2963 2975", "structure_Å": "C1 0.00 0.00 3.13; H2 0.98 -0.50 3.05; H3 0.18 1.05 2.84; H4 -0.31 -0.03 4.18; C5 -1.00 -0.66 2.22; C6 -2.03 -1.37 2.76; H7 -2.10 -1.46 3.86; C8 -2.98 -2.13 2.00; C9 -3.84 -3.03 2.84; H10 -3.26 -3.58 3.60; H11 -4.58 -2.40 3.37; H12 -4.43 -3.75 2.25; O13 -1.86 -3.56 1.12; Al(s) -0.86 -0.72 0.24; Al(s) -3.67 -1.58 0.15; Al(s) -0.36 -3.63 0.06; Al(s) -2.96 -4.37 -0.02"}}, "run_times": ["a search for a fragment's poses with the learned potential PET-MAD (103 atoms): 929 s on 16 vCPUs (Intel Xeon).", "a search for a step's saddles with the learned potential PET-MAD (103 atoms): 1,817 s on 16 vCPUs (Intel Xeon).", "rev-vdW-DF2 search for a saddle and its ends in our DFT code, with the learned potential PET-MAD choosing the steps (103 atoms): 1,479 s on 16 vCPUs (Intel Xeon).", "rev-vdW-DF2 relaxation of a slab in our DFT code (90 atoms): 31 s on 16 vCPUs (AMD EPYC).", "rev-vdW-DF2 single point on a slab in our DFT code, with a search for lower electronic states, 3 runs (90 to 103 atoms): 43 to 650 s each on 16 vCPUs (AMD EPYC, Intel Xeon).", "r²SCAN+rVV10 single point on a slab in our DFT code, with a search for lower electronic states, 2 runs (90 to 103 atoms): 135 to 210 s each on 16 vCPUs (AMD EPYC, Intel Xeon).", "optB88-vdW single point on a slab in our DFT code, with a search for lower electronic states, 2 runs (90 to 103 atoms): 32 to 43 s each on 16 vCPUs (AMD EPYC).", "RPBE single point on a slab in our DFT code, with a search for lower electronic states, 2 runs (90 to 103 atoms): 40 to 42 s each on 16 vCPUs (AMD EPYC).", "searches for saddles and their ends with a learned potential, and not DFT (103 atoms): 27 s on one shared H100.", "rev-vdW-DF2 force constants of an adsorbate by finite differences in our DFT code, 3 runs (103 atoms): 281 to 562 s each on 16 vCPUs (AMD EPYC)."]}